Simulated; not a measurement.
{"formula": "Co7Al3", "space_group": "C2/m", "property": "orbital make-up of the electronic states", "method": {"name": "r²SCAN, with Löwdin's projections of the states", "program": "our DFT code", "known_error": "In our tests on 61 crystals, our DFT code and VASP agreed within 0.05 eV on a centre and 1 point on a share nine times in ten, but another choice of orbitals often changes a share by 10 to 60% of itself, and typically moves a centre by 0.1 eV, or by 0.3 for an early metal's d and 0.7 for a metal's p."}, "notes": ["Our DFT code projects the states on free atoms' orbitals, made orthogonal by Löwdin's method, and our own script averages over energy, so counts and shares are approximate.", "A shell's centre is the mean energy of the middle 80% of its filled states, over all its element's atoms, and its marks are the means around their 10% and 90% points. Its count includes its share of the bonds, so a formally empty shell has one too.", "Energies are from the Fermi level, and states are counted down to −12 eV, or −17 for Al 3p. A shell may have gaps between its marks, so its centre is a mean and needn't be a level. Weight in a distant band can pull a mark far out, and the centre too.", "Densities of states are of both spins, and are converged to about 5%, except beside narrow peaks and in dips. Those at the Fermi level are averaged over about 0.1 eV, so beside a steep edge they take in its tail.", "The rest of the states lies in shells that aren't named, such as most elements' outer s, or in no orbital, as between the atoms. Most metals' empty p shells aren't projected on, so their neighbours' counts and shares take in part of that weight.", "The remaining notes are on the crystal's structure and ground state.", "r²SCAN puts the magnetic metals Cr, Fe and Co too low in energy beside many of their compounds, so one that has been made can seem unstable, most of all where that element is among its competing phases.", "r²SCAN can give a metal moments that are too large, or that the real one lacks, and can choose the wrong order."], "values": {"filled_shells": {"Co 3d": {"electrons_per_atom": 7.8, "centre_eV": -2.75, "lower_mark_eV": -4.9, "upper_mark_eV": -1.0}, "Al 3p": {"electrons_per_atom": 2.6, "centre_eV": -4.27, "lower_mark_eV": -7.8, "upper_mark_eV": -1.3}}, "states_at_the_fermi_level_per_eV_per_atom": 0.51, "mean_states_per_eV_per_atom_in_ranges_from_the_fermi_level": {"−1.5 to 0 eV": 0.85, "−0.3 to 0 eV": 0.4, "0 to 0.3 eV": 0.61, "0 to 1.5 eV": 0.74}, "shares_at_the_fermi_level_percent": {"Co 3d": 80, "Al 3p": 11, "the rest": 9}, "states_at_the_fermi_level_per_eV_per_atom_of_its_element": {"Co 3d": 0.58, "Al 3p": 0.18}}, "structure": {"cell": {"a": 12.051, "b": 4.012, "c": 4.911, "beta": 105.77}, "sites": [["Co", "2a", 0, 0, 0], ["Co", "4i", 0.2006, 0, 0.8057], ["Co", "4i", 0.4028, 0, 0.6054], ["Co", "4i", 0.4001, 0, 0.1003], ["Al", "2c", 0, 0, 0.5], ["Al", "4i", 0.2014, 0, 0.3009]], "relaxed_in": "r²SCAN", "starting_structure": "a calculated one from the Alexandria database"}, "ground_state": {"method": "r²SCAN", "program": "our DFT code", "energy_above_hull_meV_per_atom": 34, "magnetic_order": "ferromagnetic"}, "notes_on_the_results": {"notes": ["Within 1.5 eV of the Fermi level the density of states, per eV and atom and averaged over about 0.1 eV, is highest (1.65) at −1.10 eV. It stays above half of that from −1.33 to −0.68 eV. Within 1.5 eV of the Fermi level it is lowest (0.23) at −0.35 eV."]}, "run_times": {"this_property": ["Our DFT code, r²SCAN single point with density of states (10 atoms, 648 k-points, 4,046-point k-mesh for the density of states, spin-polarised): 4.0 min on 16 vCPUs (Intel Xeon)."]}}